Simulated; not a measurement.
{"formula": "SnSbO4", "space_group": "Cmmm", "property": "dielectric response", "method": {"name": "r²SCAN perturbation theory, at 0 K", "program": "dft", "known_error": "In our tests against measurements, in r²SCAN, electronic permittivities of main-group and closed-shell compounds were typically 4% too high (65 crystals), and static ones from 20 to 40 were 16% off (20, mostly measured at room temperature)."}, "notes": ["In our tests on crystals that have gaps under 1.5 eV and no Pb or Bi, the electronic permittivity was up to 40% off.", "The indices and the reflectance, at normal incidence, hold well below the gap and above the vibrations, and the polarisability is by Clausius and Mossotti's relation. A single permittivity is a mean over directions, and the single index and the reflectance follow from the mean electronic permittivity. The principal indices are listed lowest first, and the birefringence is their spread.", "Tensors have x along a and y in the plane of a and b, and a Born tensor is that of the atom at its site's listed position, with a row for each direction of the field. An element's sites are numbered in the structure's order.", "The listed frequencies are harmonic, at Γ and transverse, with each degenerate set given once. Stability away from Γ wasn't calculated.", "The values leave out spin–orbit coupling."], "caution": "Some of these results are doubtful; see the notes after them.", "structure": {"cell": {"a": 6.772, "b": 6.862, "c": 6.591}, "sites": [["Sn", "4k", 0, 0, 0.2468], ["Sb", "2b", 0.5, 0, 0], ["Sb", "2c", 0.5, 0, 0.5], ["O", "4i", 0, 0.2002, 0], ["O", "4j", 0, 0.1817, 0.5], ["O", "8o", 0.3045, 0, 0.2235]], "relaxed_in": "r²SCAN", "starting_structure": "a calculated one from the Alexandria database"}, "values": {"static_permittivity": 26.5, "electronic_permittivity": 6.32, "ionic_permittivity": 20.1, "refractive_index": 2.51, "principal_refractive_indices": [2.252, 2.592, 2.676], "birefringence": 0.424, "reflectance_below_the_gap": 0.186, "electronic_polarisability_Å3_per_formula_unit": 11.7, "static_permittivity_tensor": [[14.0, 0, 0], [0, 31.4, 0], [0, 0, 34.0]], "electronic_permittivity_tensor": [[5.07, 0, 0], [0, 6.72, 0], [0, 0, 7.16]], "born_charges_e": [{"site": "Sn", "mean": 4.52, "tensor": [[5.07, 0, 0], [0, 3.91, 0], [0, 0, 4.58]]}, {"site": "Sb1", "mean": 4.84, "tensor": [[3.69, 0, 0], [0, 5.47, 0], [0, 0, 5.36]]}, {"site": "Sb2", "mean": 5.23, "tensor": [[3.07, 0, 0], [0, 6.13, 0], [0, 0, 6.47]]}, {"site": "O1", "mean": -2.29, "tensor": [[-1.39, 0, 0], [0, -2.97, 0], [0, 0, -2.52]]}, {"site": "O2", "mean": -2.54, "tensor": [[-1.27, 0, 0], [0, -4.45, 0], [0, 0, -1.9]]}, {"site": "O3", "mean": -2.36, "tensor": [[-2.9, 0, -0.24], [0, -1.14, 0], [-0.11, 0, -3.04]]}], "infrared_active_frequencies_cm-1": [96, 114, 128, 165, 194, 215, 246, 267, 281, 310, 336, 412, 456, 513, 522, 610, 668], "permittivity_that_each_adds": [0.39, 2.9, 2.9, 0.06, 4.32, 0.08, 3.33, 1.83, 0.04, 1.53, 0.98, 0.19, 0.65, 0.41, 0.02, 0.45, 0.06], "other_optical_frequencies_cm-1": [114, 126, 186, 227, 237, 258, 275, 370, 396, 437, 479, 492, 561, 578, 647, 710], "highest_polar_longitudinal_frequency_cm-1": 710}, "ground_state": {"method": "r²SCAN", "program": "dft", "energy_above_hull_meV_per_atom": 118, "magnetic_order": "none"}, "notes_on_the_results": {"notes": ["The k-mesh may be coarse for the vibrations. It wasn't refined further, since a small error in their forces would change the static permittivity by under 4%.", "The least direct gap is only 1.47 eV in r²SCAN, whose gaps are usually too narrow, so the electronic permittivity and the figures that grow with it may be too large. In our tests r²SCAN's ε∞ was 7% above measurement in GaAs, but 29% in Cu₂O, whose band edge has d states.", "Of the 20.1 that the ions add to the mean permittivity, 4.32 comes from the vibration at 194 cm⁻¹ (kinetic energy 49% O, 34% Sb and 17% Sn), 3.33 from that at 246 cm⁻¹ (51% Sb and 47% O) and 2.90 from that at 114 cm⁻¹ (62% Sb and 32% Sn). The lowest vibration that adds 0.1 or more is at 96 cm⁻¹ (85% Sb and 12% O), and adds 0.39. The polar vibrations' mean frequency, weighted by what each adds and taken over inverse squares, is 173 cm⁻¹.", "The lowest optical vibration's kinetic energy is 85% Sb and 12% O, and the highest one's 100% O.", "The structure's symmetry forbids piezoelectricity.", "The remaining notes are on the crystal's structure and ground state.", "At its size, the gap in r²SCAN is typically 20 to 40% too narrow, by our tests, and can be under half the real one."]}, "run_times": {"this_property": ["r²SCAN DFPT Γ-point phonons, permittivity and Born charges with their ground state (12 atoms, 150 k-points, 800-point k-mesh for the density and further k-points of its own for the field's response): 2.1 min on 16 vCPUs (Intel Xeon)."]}}